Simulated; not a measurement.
{"film": "amorphous Ga–Zn oxide (Ga:Zn = 5:1)", "defect": "an oxygen vacancy", "method": "Plane-wave PAW DFT in VASP 6.6.1, with the potentials In_d, Ga_d_GW, Zn, O and H, at 450 eV, in a periodic amorphous cell of about 72 metal atoms, made self-consistent at the one k-point (¼, ¼, ¼). Each run begins with a rough one in PBEsol, which in a charged cell gives a BRMIX warning, as it starts from neutral atoms. Every run is a single point at a structure that r²SCAN relaxed in our DFT code, in a cell that a learned potential had quenched. A defect's structure is a minimum from a search about one site. It needn't be the lowest there, nor its charge the stable one. The cell has one defect for about 100 O, and a uniform background cancels any charge. Its O are matched to the perfect film's by the least movement, which also names any vacant site, and a distance from the defect is from the nearest of that site and its H. r²SCAN and LAK are meta-GGAs, and HSE06 is a screened hybrid. A quadrupole coupling, as NMR sees it, is C_Q = eQV_zz/h, where V_zz is the largest principal value in size of the electric field gradient at the nucleus, with the atoms at rest and no spin. η is that tensor's asymmetry, from 0 to 1, and near 1 the sign of C_Q means little. Q is 2.85783 for ²H, −25.58 for ¹⁷O, 772 for ¹¹⁵In, 107 for ⁷¹Ga and 122 for ⁶⁷Zn, in mb (Pyykkö, Mol. Phys. 116, 1328, 2018), the last good to 8%. The cores are frozen, so their polarisation is left out. The atoms described are any H, any hydroxyl's O, the nearest metal to any H on metal and, where electrons are trapped, the nearby metal or pair of metals whose spheres gain most s electrons in r²SCAN. Beside an H, those must also match the metals that hold the electrons in our DFT code. If that leaves no O or no metal, the most changed one is added, which is that within 4 Å whose 1s level the defect moves most, up or down. In, Ga and Zn count as bonded to O within 2.65, 2.35 and 2.5 Å, and to H within 2.45, 2.2 and 2.25, and H to O within 1.3.", "film's_making": "The film is modelled by 8 cubic, periodic and stoichiometric cells of 174 atoms, with no surface and no hydrogen of their own. A learned potential cooled each from a melt, at 10 K/ps from 1,900 to 700 K, at no pressure. r²SCAN relaxed the cells to zero pressure, though a cube keeps a shear stress of about 1 GPa, and aged them: it put a vacancy (neutral, and +2) or a proton at each O, or a hydride beside each metal atom, relaxed, undid that and relaxed again, and kept any form that was over 0.04 eV lower with no O–O or metal–metal bond. A wider search can still find lower ones. A sputtered or ALD film isn't made so, and its structure may differ.", "known_errors": "Against PySCF's r²SCAN with all electrons in 11 small molecules, the gradients at In, Ga and Zn were on average 10 to 12% too small with the usual potentials, and 2 to 4% with semicore ones, which free the next s and p shells. With either they were about 4% too small at O, and 3% too large at H. In four cells of amorphous InGaZnO₄, semicore potentials raised In's by 10%, Ga's by 9% and Zn's by 4%. No value here is corrected for that. In five defects' cells with the usual potentials, a cutoff of 600 eV or four k-points moved an element's in r²SCAN by under 1% on average. No larger cell was tried, and no second code has repeated a film.", "lab_check": "Against seven measured couplings of Zn, Ga and O in crystalline oxides and hydroxides, r²SCAN's median miss was 20%, which misses our bar of 15%, LAK's 20% and HSE06's 18%. r²SCAN's were 20 to 26% too small at three Ga, 43% at the one Zn, and up to 17% too large at three O. With semicore potentials, which we tried afterwards, its median miss was 18%. We found none at In or H, or in a film.", "series": "Quadrupole couplings: oxygen vacancies in amorphous Ga–Zn oxide (Ga:Zn = 5:1)", "cell": {"name": "cell 1, site 136", "atoms_with_no_defect": "Ga60 Zn12 O102", "side_Å": 12.77, "film's_density_g/cm³": 5.2}, "charge": "0", "metals_about_the_vacant_site_in_the_perfect_film": "Ga3", "atoms_within_4_Å_of_the_defect_or_described_below,_by_their_numbers_in_this_cell,_xyz_in_Å": "the vacant site: 0.00 0.00 0.00; Ga 8: 0.81 -0.34 -1.15; Ga 34: -0.94 1.18 -0.01; Ga 20: -0.65 -1.83 0.91; O 133: 0.16 -2.22 -0.91; O 134: -0.25 1.99 1.61; O 155: 1.10 -1.85 1.66; O 126: -2.33 -1.72 -0.06; O 161: -1.64 -0.64 2.33; O 127: 2.67 0.76 0.94; O 93: 0.23 0.22 -2.95; O 97: -2.78 1.03 0.53; O 89: 2.58 -0.82 -1.38; O 78: -1.36 2.65 -1.02; Ga 9: 1.72 1.88 1.96; Ga 12: -0.80 0.91 3.12; O 120: 2.12 1.82 -2.07; Zn 68: -1.73 -2.48 -1.80; O 106: 1.04 0.61 3.33; O 104: -2.61 0.41 -2.43; Ga 22: -3.36 -0.63 1.12; Ga 25: 1.55 -1.17 3.42; Ga 18: -1.37 -0.21 -3.70", "nuclei": [{"nucleus": "¹⁷O of atom 127", "is": "the most changed O within 4 Å", "neighbours_(and_how_many_O_each_metal_has)": "Ga at 1.78 Å (4 O), Ga at 1.79 Å (5 O)", "from_the_defect_Å": 2.93, "in_the_perfect_film": "Ga at 1.84 Å (4 O), Ga at 1.88 Å (5 O), Ga at 1.94 Å (4 O)", "moved_from_there_Å": 0.1, "in_the_perfect_film_in_r²SCAN": {"C_Q_MHz": 6.72, "η": 0.22}, "C_Q_MHz": {"r²SCAN": 5.61, "LAK": 5.28, "HSE06": 5.77}, "η": {"r²SCAN": 0.81, "LAK": 0.81, "HSE06": 0.82}}, {"nucleus": "⁷¹Ga of atom 8", "is": "a metal with a share of the trapped electrons", "neighbours": "O at 1.85, 1.97 and 2.01 Å; nearest metal Ga at 2.58 Å", "from_the_defect_Å": 1.45, "in_the_perfect_film": "O at 1.81, 1.86, 1.88 and 1.94 Å; nearest metal Ga at 3.14 Å", "moved_from_there_Å": 1.12, "s_electrons_gained_in_r²SCAN": 0.09, "in_the_perfect_film_in_r²SCAN": {"C_Q_MHz": -20.0, "η": 0.8}, "C_Q_MHz": {"r²SCAN": -29.4, "LAK": -30.7, "HSE06": -30.5}, "η": {"r²SCAN": 0.26, "LAK": 0.25, "HSE06": 0.25}}, {"nucleus": "⁷¹Ga of atom 34", "is": "a metal with a share of the trapped electrons", "neighbours": "O at 1.83, 1.93 and 1.94 Å; nearest metal Ga at 2.58 Å", "from_the_defect_Å": 1.51, "in_the_perfect_film": "O at 1.78, 1.83, 1.84 and 1.90 Å; nearest metal Ga at 3.04 Å", "moved_from_there_Å": 0.38, "s_electrons_gained_in_r²SCAN": 0.08, "in_the_perfect_film_in_r²SCAN": {"C_Q_MHz": -16.3, "η": 0.94}, "C_Q_MHz": {"r²SCAN": -22.1, "LAK": -23.5, "HSE06": -23.0}, "η": {"r²SCAN": 0.49, "LAK": 0.46, "HSE06": 0.47}}], "other_atoms_within_4_Å": {"columns": "the atom (and its neighbours), its distance from the defect in Å, C_Q in MHz in the perfect film in r²SCAN, the same here in r²SCAN, LAK and HSE06, and η here in r²SCAN", "rows": ["Ga 20 (5 O) 2.15 -10.9 19.9 20.0 20.3 0.71", "O 133 (Ga2Zn2, was GaZn2) 2.40 5.38 -2.41 -2.31 -2.42 0.90", "O 134 (Ga3Zn) 2.57 -1.66 1.36 1.30 1.39 0.83", "O 155 (Ga3) 2.72 5.87 6.55 6.24 6.69 0.38", "O 126 (Ga2Zn, was Ga3Zn) 2.90 -2.72 3.47 3.32 3.56 0.52", "O 161 (Ga4, was Ga3) 2.92 3.20 3.43 3.32 3.54 0.67", "O 93 (Ga3, was Ga2) 2.97 5.57 6.15 5.75 6.36 0.16", "O 97 (Ga2Zn) 3.01 5.25 5.40 5.09 5.56 0.28", "O 89 (Ga3) 3.04 5.76 5.75 5.42 5.96 0.76", "O 78 (Ga3) 3.15 5.26 4.68 4.45 4.83 0.79", "Ga 9 (5 O) 3.21 21.1 21.7 21.6 22.6 0.81", "Ga 12 (5 O) 3.35 15.5 16.9 16.8 17.4 0.14", "O 120 (Ga3) 3.48 5.33 4.00 3.78 4.15 0.94", "Zn 68 (4 O) 3.52 27.2 20.6 21.0 21.2 0.93", "O 106 (Ga3) 3.54 4.84 4.40 4.10 4.59 0.64", "O 104 (Ga3) 3.59 6.32 6.29 6.01 6.43 0.27", "Ga 22 (5 O) 3.60 10.9 -9.8 -9.9 -10.2 0.68", "Ga 25 (5 O) 3.93 15.1 13.2 13.4 13.6 0.57", "Ga 18 (4 O) 3.96 -18.2 -9.1 -9.1 -9.4 0.86"]}, "run_times": ["r²SCAN ground state, with core levels and field gradients, in VASP, 2 runs (173 to 174 atoms): 551 to 594 s each on 16 vCPUs (AMD EPYC, Intel Xeon).", "LAK ground state, with core levels and field gradients, in VASP (173 atoms): 842 s on 16 vCPUs (Intel Xeon).", "HSE06 ground state, with core levels and field gradients, in VASP (173 atoms): 3,260 s on 16 vCPUs (AMD EPYC)."]}